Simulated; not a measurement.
{"formula": "Mg2SnVO6", "space_group": "P1", "property": "magnetic ordering temperature, exchange couplings and magnons", "method": {"name": "r²SCAN+U (U = 1 eV on V) fit to collinear orders' energies, with a classical Monte Carlo", "program": "The DFT code and UppASD 6.0.2", "known_error": "On oxides and fluorides with a U it was mostly too low, and came within a quarter of the measured ordering temperature for 7 of 9 in our first test but only 1 of 11 in a second, where it gave 0.1 to 2 times the measured one, and it was far too high for a ferromagnetic iodide."}, "notes": ["The couplings are from the energies of collinear orders, with the relaxed crystal held. 20 runs were made, in cells of up to 40 atoms. The k-meshes have 24 to 60 points.", "The Curie–Weiss temperature is much rougher than an ordering temperature, and can have the wrong sign where couplings compete.", "A coupling's neighbours are the number of such pairs that an atom of its first site has, on average.", "With the same couplings, quantum spins S would have mean-field and Curie–Weiss temperatures (S + 1)/S times as large as these classical ones.", "With a U the couplings and magnons may still be too strong. Classical spins order too low, which can hide that in the temperature.", "The values leave out spin–orbit coupling.", "The remaining notes are on the crystal's structure and ground state.", "r²SCAN+U can choose the wrong magnetic order, or give one to a crystal that really has none.", "A U can give moments to a compound with one d electron that really has none, as it does the metal SrVO₃, and VO₂, whose ions really pair."], "values": {"curie_temperature_K": 12, "mean_field_temperature_K": 15, "curie_weiss_temperature_K": 15, "model_keeps_the_order": true, "magnon_bandwidth_meV": 12, "spin_wave_stiffness_meV_Å2": 37, "exchange_stiffness_pJ_per_m": 0.14, "mean_spins_with_what_they_induce_μB": {"V": 1.0}, "chief_couplings": [{"pair": "V–V", "distance_Å": 5.11, "neighbours": 2, "J_meV": 0.32}, {"pair": "V–V", "distance_Å": 5.13, "neighbours": 2, "J_meV": 0.47}, {"pair": "V–V", "distance_Å": 5.18, "neighbours": 2, "J_meV": 0.33}, {"pair": "V–V", "distance_Å": 5.45, "neighbours": 2, "J_meV": 0.17}, {"pair": "V–V", "distance_Å": 5.48, "neighbours": 2, "J_meV": 0.44}, {"pair": "V–V", "distance_Å": 5.48, "neighbours": 2, "J_meV": 0.25}, {"pair": "V–V", "distance_Å": 7.48, "neighbours": 2, "J_meV": 0.01}]}, "structure": {"cell": {"a": 5.107, "b": 5.133, "c": 5.451, "alpha": 62.19, "beta": 62.4, "gamma": 60.71}, "sites": [["Mg", "1a", 0, 0, 0], ["Mg", "1a", 0.4945, 0.5075, 0.5037], ["Sn", "1a", 0.791, 0.7901, 0.6346], ["V", "1a", 0.2914, 0.2998, 0.1275], ["O", "1a", 0.088, 0.4002, 0.8375], ["O", "1a", 0.1776, 0.9257, 0.3249], ["O", "1a", 0.3938, 0.6885, 0.8293], ["O", "1a", 0.5479, 0.2015, 0.32], ["O", "1a", 0.6745, 0.0974, 0.8292], ["O", "1a", 0.9088, 0.5825, 0.3209]], "relaxed_in": "r²SCAN+U (U = 1 eV on V)", "starting_structure": "a calculated one from the Alexandria database"}, "ground_state": {"method": "r²SCAN+U", "program": "dft", "energy_above_hull_meV_per_atom": 52, "magnetic_order": "ferromagnetic"}, "notes_on_the_results": {"notes": ["They are fitted to E = −Σ J e·e over pairs of unit vectors, so a positive J favours parallel spins. There are 7 couplings, out to 7.5 Å, which take in those of longer bonds. The fit misses the energies by 0.01 meV per spin, where those energies span 3.0 meV per spin.", "All of one atom's couplings add up to: V +4.00 meV.", "In the model this order is stable against every small turn, so no spiral, canting or other order lies lower.", "The magnons are from linear spin-wave theory without anisotropy. Their stiffness is the geometric mean of three principal values that run from 29 to 43 meV Å²."]}, "run_times": {"this_property": ["r²SCAN+U single point, 20 runs (spin-polarised): from 12 s (20 atoms, 60 k-points) to 63 s (40 atoms, 30 k-points) on 16 vCPUs (AMD EPYC), summing to 7.8 min.", "UppASD, classical Heisenberg Monte Carlo temperature scan with the model's ground state and spin waves (1 spin and 7 couplings per cell, supercells of some thousands of spins): 22 s on 16 vCPUs (Intel Xeon).", "Together these used 2.2 vCPU-hours."]}}